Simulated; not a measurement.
{"formula": "ZnGeP2", "space_group": "I-42d", "property": "electronic permittivity and Born charges", "method": {"name": "HSE06 perturbation theory, with the ions held, on the structure from r²SCAN", "program": "dft", "known_error": "In our tests of HSE06 on 19 crystals without moments, the electronic permittivity was typically 2% from the measured one, and at worst 35% too low."}, "notes": ["The indices and the reflectance, at normal incidence, hold well below the gap and above the vibrations, and the polarisability is by Clausius and Mossotti's relation. A single permittivity is a mean over directions, and the single index and the reflectance follow from the mean electronic permittivity. The principal indices are listed lowest first, and the birefringence is their spread.", "Tensors have x along a and y in the plane of a and b, and a Born tensor is that of the atom at its site's listed position, with a row for each direction of the field.", "The structure's stability wasn't tested in HSE06.", "The remaining notes are on the crystal's structure and ground state.", "The gap in r²SCAN is typically 20 to 30% too narrow, by our tests."], "caution": "Some of these results are doubtful; see the notes after them.", "structure": {"cell": {"a": 5.447, "c": 10.73}, "sites": [["Zn", "4a", 0, 0, 0], ["Ge", "4b", 0, 0, 0.5], ["P", "8d", 0.2542, 0.25, 0.125]], "relaxed_in": "r²SCAN", "starting_structure": "a measured one from the Crystallography Open Database"}, "values": {"electronic_permittivity": 9.67, "refractive_index": 3.11, "principal_refractive_indices": [3.097, 3.097, 3.133], "birefringence": 0.036, "reflectance_below_the_gap": 0.263, "electronic_polarisability_Å3_per_formula_unit": 14.1, "electronic_permittivity_tensor": [[9.59, 0, 0], [0, 9.59, 0], [0, 0, 9.82]], "born_charges_e": [{"site": "Zn", "mean": 1.65, "tensor": [[1.72, 0.11, 0], [-0.11, 1.72, 0], [0, 0, 1.51]]}, {"site": "Ge", "mean": 2.13, "tensor": [[2.06, -0.25, 0], [0.25, 2.06, 0], [0, 0, 2.26]]}, {"site": "P", "mean": -1.89, "tensor": [[-1.8, 0, 0], [0, -1.98, 0.02], [0, -0.11, -1.88]]}]}, "measured": ["The measured refractive index is 3.114, for light of 10.5 μm polarised along c (quoted by Durvasula and Murarka, GACIAC HB-84-01, 1984).", "The measured refractive index is 3.074, for light of 10.5 μm polarised in the basal plane (quoted by Durvasula and Murarka, GACIAC HB-84-01, 1984).", "An index that is measured with visible or near-infrared light lies above its long-wavelength limit, and the more so the nearer the light is to the gap.", "Measured: electronic permittivity 10.07 (chalcopyrite).", "Measured: refractive index 3.1 (chalcopyrite, mid-infrared).", "Measured: refractive index 3.09 (chalcopyrite).", "Measured: size of the birefringence 0.0397 (single crystal, long-infrared value).", "Measured: size of the birefringence 0.039 (single crystal, positive (ne > no))."], "ground_state": {"method": "r²SCAN", "program": "dft", "energy_above_hull_meV_per_atom": 0, "magnetic_order": "none"}, "notes_on_the_results": {"notes": ["Where the gap without exact exchange is narrow or closed, as it is here, HSE06's electronic permittivity can be far off.", "The remaining notes are on the crystal's structure and ground state.", "Learned potentials relaxed some other structures of this formula and put them higher, and DFT didn't calculate them, so one may still be lower."]}, "run_times": {"this_property": ["HSE06 single point (8 atoms, 32 k-points): 18 s on 16 vCPUs (Intel Xeon).", "HSE06 DFPT permittivity and Born charges with their ground state, 2 runs (8 atoms): 9.6 min (32 k-points) and 19 min (5×5×5 k-mesh, 6×6×6 k-mesh for the field's response in a reduced basis, 3×3×3 k-mesh for the exact exchange in that response) on 16 vCPUs (Intel Xeon).", "Together these used 7.7 vCPU-hours."]}}